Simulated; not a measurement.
{"formula": "EuF2", "space_group": "Fm-3m", "property": "relaxed structure and ground state", "method": {"name": "PBE", "program": "dft", "in_general": "The crystal is relaxed with density functional theory in a plane-wave PAW code, using PBE, a GGA functional, with spin. DFT starts from a learned potential's guess (PET-MAD or PET-OMat) where that lies near the starting structure, and from the starting structure too where the guess goes far. A few collinear magnetic orders are tried wherever a moment survives, and the relaxation keeps the starting symmetry unless such an order lowers it. All this is at 0 K, for perfectly ordered crystals, without zero-point energy, spin–orbit coupling, a Hubbard U or long-range dispersion forces.", "caveats": ["The ground state's runs didn't search the filling of the open d or f shell, so a state of lower energy, perhaps with a gap, may have been missed."]}, "caution": "Some of these results are doubtful; see the notes after them.", "structure": {"cell": {"a": 5.878}, "sites": [["Eu", "4a", 0, 0, 0], ["F", "8c", 0.25, 0.25, 0.25]], "relaxed_in": "PBE", "starting_structure": "a measured one from the Crystallography Open Database", "before_relaxation": {"space_group": "Fm-3m", "cell": {"a": 5.796}, "sites": [["Eu", "4a", 0, 0, 0], ["F", "8c", 0.25, 0.25, 0.25]]}}, "values": {"volume_Å3_per_atom": 16.93, "density_g_per_cm3": 6.21, "formation_energy_eV_per_atom": -3.756, "band_gap_eV": 0.0, "magnetic_order": "ferromagnetic", "net_spin_moment_μB_per_formula_unit": 7.0, "largest_atomic_spin_moment_μB": 6.75}, "measured": ["Measured at an unlisted temperature: a = 5.796 Å (Naturwissenschaften 26, 495, 1938; COD 1010395). Cells that old were often given in kX units, and so may be 0.2% too short. The relaxed volume is 4.3% larger."], "notes_on_the_results": {"notes": ["Relaxed EuF₂: space group Fm-3m, 3 atoms in the primitive cell, 16.93 Å³ per atom, 6.21 g/cm³", "Neighbours: Eu has 8 F at 2.55 Å [EuF₈ cube]. F has 4 Eu at 2.55 Å.", "Formation energy: −3.756 eV per atom, from bcc Eu (space group Im-3m, antiferromagnetic in PBE) and F₂ molecules.", "Magnetism: undecided, since the lowest states are too close to rank with confidence. One has opposed spins and no net moment, and the results here are for another, which is ferromagnetic, with a net moment of 7.00 μB per formula unit (μ₀M = 1.607 T). The moments within atomic spheres, whose radii are about 0.4 of each atom's shortest bond and so grow with it, are Eu 6.75 μB.", "This is the lowest state found from 12 collinear starts. On the structure relaxed from parallel spins, rougher runs with fewer k-points give the states these energies in meV per Eu, by the share of Eu–Eu pairs that are opposed: parallel, 0; half at 4.16 Å and all at 5.88 Å, +0.3; 2/3 at 4.16 Å and 1/3 at 5.88 Å, +0.6; 2/3 at 4.16 Å and none at 5.88 Å, +0.7. With the full k-points, and relaxed only where that promised a gain, the best other state lies 0.9 meV per Eu higher.", "Band gap (PBE): none, as the valence and conduction bands overlap, by at least 0.08 eV. The density of states at the Fermi level, averaged over about 0.1 eV, is 0.15 per eV per atom. Its spin polarisation is 96%, in favour of the majority spin. It is on the verge of being a half-metal, and isn't counted as one: the minority spin has a gap of 6.80 eV, with the Fermi level within 0.05 eV of its upper edge. But PBE puts europium's filled 4f states too high, which often closes a gap, and makes what is said of the two spins unreliable. The electrons here nearly fill whole bands, so the real crystal may well be a semiconductor."], "on_the_method": {"caveats": ["The density of states at the Fermi level, averaged over about 0.1 eV, is 0.15 per eV per atom. Its spin polarisation is 96%, in favour of the majority spin. It is on the verge of being a half-metal, and isn't counted as one: the minority spin has a gap of 6.80 eV, with the Fermi level within 0.05 eV of its upper edge. But PBE puts europium's filled 4f states too high, which often closes a gap, and makes what is said of the two spins unreliable."]}}, "run_times": {"this_calculation": ["PBE single point, 17 runs (spin-polarised): from 2 s (3 atoms, 6×6×6 k-mesh) to 23 s (6 atoms, 2,048 k-points) on 4 vCPUs (AMD EPYC), summing to 84 s.", "PBE single point (12 atoms, 1,024 k-points, spin-polarised): 19 s on 16 vCPUs (AMD EPYC).", "PBE relaxation, 2 runs (3 atoms, spin-polarised): 10 s (9×9×9 k-mesh, 5 steps) and 23 s (16×16×16 k-mesh, 3 steps) on 4 vCPUs (AMD EPYC).", "PBE single point with band energies, 4 runs (3 atoms, 16×16×16 k-mesh, spin-polarised): from 7 s (bands at 8 k-points) to 19 s (bands at 467 k-points) on 4 vCPUs (AMD EPYC), summing to 48 s.", "Together these used 16 vCPU-minutes."]}}